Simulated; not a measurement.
{"formula": "ZnSe", "space_group": "F-43m", "property": "point defect", "of": {"defect": "Ni on Zn's site"}, "method": {"name": "HSE06 supercell at one k-point, with the atoms relaxed from where r²SCAN left them after a search in PBEsol, and corrected for its size, with r²SCAN's changes of energy in a larger supercell of 128 atoms", "program": "VASP 6.6.1, with our DFT code for the band gap and the permittivities, and pydefect 0.10.1 for the correction", "known_error": "Twelve levels of V to Ni in five semiconductors, none an oxide or halide, lay 0.2 eV too near the valence band on average and up to 0.75; those tests had no larger supercell and no relaxation in the hybrid. This method failed a later check on 3d metals on a host atom's site, though it would have passed without the cases in Ge. It missed 10 of 29 measured levels, and we allowed at most a fifth. With each missed one put at a band edge, it was off by 22% of the gap on average, and a guess of mid-gap by 22%. That leaves out 16 more, which it hadn't settled or hadn't been run for. Of the 14 in hosts other than Ge it missed 1, and was off by 9%, against that guess's 22%."}, "notes": ["Where Ni has a partly filled d or f shell, its levels are less sure, since its starting structures and spins come from semilocal functionals, and a hybrid too can misplace such a shell.", "An electron that might trap itself beside it wasn't sought. Only the nearest neighbours are listed, so longer bonds may be left out.", "The remaining notes are on the crystal's structure and ground state.", "The gap in r²SCAN is typically 20 to 30% too narrow, by our tests."], "caution": "Some of these results are doubtful; see the notes after them.", "values": {"host_band_gap_eV": 2.42, "stable_charges": [0, -1], "transition_levels": [{"charges": "0/-1", "above_valence_band_eV": 1.82, "below_conduction_band_eV": 0.59}], "capture_of_a_carrier": {"charge_before": -1, "captures": "hole", "zero_phonon_line_eV": 1.82, "relaxation_energy_eV": 0.22, "mean_phonon_energy_meV": 23, "huang_rhys_factor": 9.8, "classical_barrier_to_nonradiative_capture_eV": 2.91, "emission_peak_if_radiative_eV": 1.6, "emission_width_at_300_K_eV": 0.26}}, "measured": ["Measured on ZnSe (F-43m): defect level above the valence band 1.85 eV (for Ni, single acceptor (0/-)).", "Measured on ZnSe (F-43m): defect level above the valence band 1.85 eV (for Ni, acceptor (-/0), substitutional on cation site)."], "structure": {"cell": {"a": 5.666}, "sites": [["Zn", "4a", 0, 0, 0], ["Se", "4c", 0.25, 0.25, 0.25]], "relaxed_in": "r²SCAN", "starting_structure": "a measured one from the Crystallography Open Database"}, "ground_state": {"method": "r²SCAN", "program": "our DFT code", "energy_above_hull_meV_per_atom": 0, "magnetic_order": "none"}, "notes_on_the_results": {"notes": ["Charges from +2 to −2 were calculated, in a supercell of 54 atoms whose images lie 12.0 Å apart. There, at one mean-value k-point, away from Γ, VASP relaxed 23 defect structures with PBEsol, and then, with r²SCAN, the best at each charge that the defect held. A relaxation stops, often at its first step in the second functional, once it is predicted to gain under 4 meV more in the first or 8 meV in the second, and that gain is counted. One that runs out of steps may have up to 50 meV left. The size correction (after Kumagai and Oba) uses a static permittivity of 9.5.", "VASP then relaxed the perfect cell and six of the defect's structures in HSE06, on the same lattice. The perfect cell's atoms hardly moved. The valence-band top is the perfect cell's highest level, moved by r²SCAN's step from its k-point to the true top, and the gap of 2.4 eV is HSE06's by our DFT code.", "With r²SCAN, VASP also relaxed the states that are stable or nearly so in a larger supercell, of 128 atoms whose images lie 16.0 Å apart, and corrected them likewise. That changed their energies by −0.01 eV at +1, +0.04 eV at 0 and +0.01 eV at −1. HSE06 wasn't run in that cell, and its energies at those charges are given the same changes.", "As the Fermi level rises through the gap, the defect's charge goes from 0 to −1. (0/−1) lies 1.82 eV above the valence-band top and 0.59 eV below the conduction-band bottom. No positive state was found to be stable in the gap.", "Counting from the valence-band top, the study from r²SCAN's energies, in the same gap, has (+1/0) at 0.26 eV; (0/−1) at 1.83 eV.", "At a charge of 0, with two unpaired electrons and 86% of the atoms' spin on one Ni, it has 4 Se at 2.42 Å, where Zn had 4 Se at 2.45 Å. At a charge of −1, with one unpaired electron and 95% of the atoms' spin on one Ni, it has 4 Se at 2.41 Å, where Zn had 4 Se at 2.45 Å.", "In HSE06 some of the charge is in a band at a charge of +1, so that state is left out.", "The defect's own relaxation in HSE06 gained 0.03 eV at +2, 0.00 eV at 0, 0.01 eV at −1 and 0.00 eV at −2.", "At a charge of −1 the defect can capture a hole from the valence-band top, which frees 1.82 eV. The atoms then move, by 2.0 amu^½ Å in mass-weighted distance, and give 0.22 eV to phonons, so the emission peaks at 1.60 eV. Of that relaxation, 0.10 eV is the correction for the cell's size, mostly for the ions' polarisation beyond it. The motion and its forces are only those within the cell. By the forces that set off that motion, the phonons' mean energy is 23 meV, and so the Huang–Rhys factor is 9.8. That makes the band 0.17 eV wide at half its height in the cold, and 0.26 eV at 300 K. The two states' parabolas cross 2.9 eV up, which is the classical barrier to capture without light. Any error in HSE06's gap passes into these energies. Stiff modes rule the phonons' mean energy, so the Huang–Rhys factor is a lower bound. This isn't the light of a transition within Ni's own d or f shells, which wasn't calculated. In our one test, HSE06 put the emission of C in GaN 0.6 eV too low.", "HSE06 often makes so wide a gap too narrow, by a few tenths of an eV or, in the widest, by over 2 eV, so levels may lie further from one edge or both than is given, and one just inside the true gap may be missed.", "The functionals r²SCAN, HSE06 and DD-RSH-CAM disagree on whether this defect can turn positive (a donor level) or negative (an acceptor level): in r²SCAN it is stable at a charge of +1, 0 and −1; in HSE06 at 0 and −1; in DD-RSH-CAM at 0. A level counts here however deep it is, and needn't dope the crystal. Further charges may be stable in r²SCAN. The one level that can be compared is (0/−1): r²SCAN and HSE06 put it 75% and 75% of the way up their gaps, and differ by under 1% of the gap. These results aren't independent: each hybrid starts from r²SCAN's structures and spins and tries no other charge, and r²SCAN takes HSE06's band edges.", "Across a series of dopants on Zn's site in this crystal, r²SCAN, HSE06 and DD-RSH-CAM mostly agree on the trend of the levels that all three give as values. Among 9 dopants, 42 pairs of those levels have the same charges and lie at least 5% of the gap apart in some functional, and all three put 40 of these pairs in the same order. That leaves out any level that one of them doesn't settle, on which they may agree less. On whether a dopant can turn positive, negative, both or neither anywhere in the gap, they agree for 8 of the 11 whose stable charges all three give."]}, "run_times": {"this_property": ["Our DFT code, r²SCAN single point (2 atoms, 6×6×6 k-mesh): 4 s on 4 vCPUs (Intel Xeon).", "Our DFT code, HSE06 single point (2 atoms, 6×6×6 k-mesh): 4 s on 16 vCPUs (Intel Xeon).", "Our DFT code, r²SCAN single point with band energies (2 atoms, 7×7×7 k-mesh, bands at 4 k-points): 4 s on 4 vCPUs (Intel Xeon).", "Our DFT code, r²SCAN DFPT Γ-point phonons, permittivity and Born charges with their ground state (2 atoms, 7×7×7 k-mesh, 10×10×10 k-mesh for the density and further k-points of its own for the field's response): 21 s on 4 vCPUs (Intel Xeon).", "pydefect, finite-size charge corrections, 31 runs: 2 to 3 s each on 4 vCPUs, summing to 69 s.", "Its runs, timed or not, include those on the perfect crystal, and the semilocal search for the defect's structures."]}}